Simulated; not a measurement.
{"formula": "SrSn2Se4", "space_group": "Fdd2", "property": "relaxed structure and ground state", "method": {"name": "LAK", "program": "VASP 6.6.1", "in_general": "The crystal is relaxed with density functional theory in VASP, a plane-wave PAW code, using LAK, a meta-GGA functional, with spin. DFT starts from a learned potential's guess (PET-MAD or PET-OMat) where that lies near the starting structure, and from the starting structure too where the guess goes far. A few collinear magnetic orders are tried wherever a moment survives, and the relaxation keeps the starting symmetry unless such an order lowers it. All this is at 0 K, for perfectly ordered crystals, without zero-point energy, spin–orbit coupling, a Hubbard U or long-range dispersion forces. VASP gives the energies, forces and stresses, and our own optimiser moves the atoms and the cell, with the stress corrected for the finite cutoff."}, "structure": {"cell": {"a": 21.845, "b": 21.357, "c": 15.865}, "sites": [["Sr", "8a", 0, 0, 0], ["Sr", "8a", 0, 0, 0.4625], ["Sr", "16b", 0.0044, 0.2469, 1.0015], ["Sn", "16b", 0.0583, 0.1227, 0.1951], ["Sn", "16b", 0.075, 0.3728, 0.288], ["Sn", "16b", 0.1045, 0.3726, 0.7911], ["Sn", "16b", 0.1169, 0.1276, 0.7626], ["Se", "16b", 0.0324, 0.3767, 0.5955], ["Se", "16b", 0.0344, 0.1246, 0.8791], ["Se", "16b", 0.0182, 0.1266, 0.347], ["Se", "16b", 0.0265, 0.3822, 0.0753], ["Se", "16b", 0.1111, 0.2206, 0.6586], ["Se", "16b", 0.1153, 0.0324, 0.6641], ["Se", "16b", 0.1229, 0.2166, 0.145], ["Se", "16b", 0.125, 0.0295, 0.1483]], "relaxed_in": "LAK", "starting_structure": "a measured one from the Crystallography Open Database", "before_relaxation": {"space_group": "Fdd2", "cell": {"a": 21.892, "b": 21.893, "c": 13.547}, "sites": [["Sr", "8a", 0, 0, 0], ["Sr", "8a", 0, 0, 0.4948], ["Sr", "16b", 0.0018, 0.2473, 0.9958], ["Sn", "16b", 0.0683, 0.1254, 0.2067], ["Sn", "16b", 0.0741, 0.3748, 0.2785], ["Sn", "16b", 0.1127, 0.3761, 0.7489], ["Sn", "16b", 0.114, 0.1246, 0.7488], ["Se", "16b", 0.0317, 0.3755, 0.6107], ["Se", "16b", 0.0337, 0.1231, 0.8794], ["Se", "16b", 0.0359, 0.127, 0.3844], ["Se", "16b", 0.0369, 0.3743, 0.0979], ["Se", "16b", 0.1205, 0.2153, 0.6332], ["Se", "16b", 0.121, 0.0355, 0.6299], ["Se", "16b", 0.1222, 0.2156, 0.1301], ["Se", "16b", 0.1227, 0.034, 0.1329]]}}, "values": {"volume_Å3_per_atom": 33.04, "density_g_per_cm3": 4.6, "formation_energy_eV_per_atom": -0.905, "band_gap_eV": 1.8, "least_direct_gap_eV": 1.81, "magnetic_order": "none"}, "measured": ["The calculation began from the structure of COD 4000406 (Assoud et al., Chemistry of Materials, 2004, doi:10.1021/cm0499242)."], "notes_on_the_results": {"notes": ["Relaxed SrSn₂Se₄: space group Fdd2, 56 atoms in the primitive cell, 33.04 Å³ per atom, 4.60 g/cm³", "Neighbours: Sr1 and Sr3 have 8 Se at 3.12 to 3.68 Å. Sr2 has 6 Se (2 at 3.14, 2 at 3.21 and 2 at 3.29 Å). Sn1 and Sn4 have 4 Se at 2.53 to 2.59 Å [SnSe₄ tetrahedron, angles 102 to 119°]. Sn2 has 3 Se (1 at 2.79, 1 at 2.86 and 1 at 2.87 Å) [SnSe₃ trigonal pyramid]. Sn3 has 4 Se (2 at 2.82, 1 at 2.90 and 1 at 3.48 Å) [SnSe₄, with angles of 81 to 138°; 2 more Se at 3.80 to 3.87 Å]. Se1 has 2 Sn at 2.53 and 3.48 Å and 2 Sr at 3.12 and 3.14 Å. Se2, Se3, Se7 and Se8 have 2 Sn at 2.57 to 2.87 Å (82 to 103° apart) and 2 Sr at 3.29 to 3.68 Å. Se4 has 1 Sn at 2.54 Å and 2 Sr at 3.14 and 3.16 Å. Se5 has 2 Sn at 2.59 and 2.90 Å (81° apart) and 2 Sr at 3.21 and 3.61 Å. Se6 has 2 Sn at 2.56 and 2.82 Å (83° apart) and 1 Sr at 3.26 Å. The shortest Sn–Sn distance is 3.56 Å and Sr–Sn 3.97 Å.", "DFT ends in this structure both from the starting structure and from a learned potential's guess.", "Formation energy: −0.905 eV per atom, from fcc Sr (space group Fm-3m), grey Sn (space group Fd-3m) and trigonal Se (space group P3_121).", "Magnetism: no moments survive from a start with parallel spins.", "Band gap (LAK): 1.80 eV, indirect, from a point near k = (0.17, 0.17, 0.17) to a point near k = (0, 0, 0.34). At their nearest, the two edges' k-points lie 0.10 Å⁻¹ apart. The least direct gap is 1.81 eV, at a point near k = (0, 0, 0.18). Here k is in the reciprocal axes of the conventional cell."]}, "run_times": {"this_calculation": ["The learned potential PET-MAD, first guess at the structure, which DFT may not use (56 atoms): 29 s on 4 vCPUs (AMD EPYC).", "VASP, LAK single point, 3 runs (56 atoms): from 36 min to 50 min (both of those: 4 k-points, spin-polarised, light settings) on 16 vCPUs (AMD EPYC), summing to 2.2 h.", "The learned potential PET-OMat, finite-difference Hessian to precondition DFT's relaxation, 3 runs (56 atoms): 19 to 21 s each on 4 vCPUs (AMD EPYC), summing to 59 s.", "VASP, LAK relaxation, 3 runs (56 atoms, 4 k-points): from 3.2 h (17 steps) to 5.9 h (20 steps) on 16 vCPUs, summing to 12 h.", "VASP, LAK single point with band energies (56 atoms, 2×2×2 k-mesh, bands at 64 k-points): 3.4 h on 16 vCPUs (Intel Xeon).", "Together these used 288 vCPU-hours."]}}